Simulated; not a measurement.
{"formula": "Rb2NpBr4Cl2", "space_group": "C2/m", "property": "magnetic ground state among collinear orders", "method": {"name": "r²SCAN+U (U = 1 eV on Np)", "program": "dft", "known_error": "Our tests don't give its error for the magnetic order of a compound of Np or Pu, and it can choose the wrong order, or give one to a crystal that really has none."}, "notes": ["The moments are spins alone, and a site's is that within a sphere whose radius is about 0.4 of its atom's shortest bond.", "The values with spin–orbit coupling rest on a further run, with no atom moved and the spins started along c. All the others leave it out. A small change in an actinide's spin doesn't show that the coupling matters little.", "The moments on neptunium are the spins alone, without the orbital moment, which opposes the spin and is usually as large or larger. The real moments on neptunium, and their order, may be quite different, or they may vanish.", "With spin–orbit coupling a gap in r²SCAN+U is usually too narrow, so it needn't be nearer the real one than the gap without."], "caution": "Some of these results are doubtful; see the notes after them.", "structure": {"cell": {"a": 12.852, "b": 7.76, "c": 6.337, "beta": 96.49}, "sites": [["Rb", "4i", 0.3383, 0, 0.7216], ["Np", "2a", 0, 0, 0], ["Br", "8j", 0.0983, 0.2569, 0.7899], ["Cl", "4i", 0.1572, 0, 0.2938]], "relaxed_in": "r²SCAN+U (U = 1 eV on Np)", "starting_structure": "a calculated one from the Alexandria database"}, "values": {"magnetic_order": "antiferromagnetic", "kind_of_order_is_decided_in_this_method": false, "net_moment_μB_per_formula_unit": 0.0, "site_moments_μB": {"Np": [2.89, -2.89]}, "with_spin_orbit": {"sizes_of_spin_moments_μB": {"Np": 2.74}}, "without_it_on_the_same_k_points": {"sizes_of_spin_moments_μB": {"Np": 2.89}}, "list_of_orders": [{"order": "the ground state's order (spins opposed in all of the Np–Np pairs at 6.34 Å and half at 7.51 Å)", "energy_meV_per_magnetic_atom": -0.4}, {"order": "spins opposed in none of the Np–Np pairs at 6.34 Å and half at 7.51 Å", "energy_meV_per_magnetic_atom": -0.3}, {"order": "spins opposed in all of the Np–Np pairs at 6.34 Å and all at 7.51 Å", "energy_meV_per_magnetic_atom": -0.2}, {"order": "spins opposed in none of the Np–Np pairs at 6.34 Å and all at 7.51 Å", "energy_meV_per_magnetic_atom": -0.2}, {"order": "parallel spins", "energy_meV_per_magnetic_atom": 0}]}, "ground_state": {"method": "r²SCAN+U", "program": "dft", "energy_above_hull_meV_per_atom": 6}, "notes_on_the_results": {"notes": ["By their coarse meshes of k-points, the list's energies can be several meV off.", "The lowest orders that were compared lie within 1 meV per magnetic atom of each other, so in this method the crystal would order only below about 10 K, if at all, unless other pairs of spins couple more strongly.", "The magnetic order is undecided, since the lowest states are too close to rank with confidence. One of them has a net moment of 3.0 μB per formula unit, and the values are for another. Spins are opposed in all of the Np–Np pairs at 6.34 Å and in half at 7.51 Å. The spins form alternating (1 1 −1) layers, 4.7 Å apart. With its spins parallel, the net moment is 3.00 μB per formula unit, which counts the spin outside the spheres too.", "This is the lowest state found from seven collinear starts. The list's distances and energies, per Np, are from rougher runs with fewer k-points, on the structure relaxed from parallel spins. With the full k-points, and relaxed only where that promised a gain, this state lies 0.4 meV per Np below parallel spins. Relaxing this order promised next to no gain, so its structure is the one to which the parallel start relaxed. The gap depends on the order: in r²SCAN+U and on the same k-points, another state, with a net moment of 3.0 μB per formula unit, has a gap that is 0.19 eV narrower. The list leaves out further states, from −0.1 up.", "The electrons with a U may settle in several states, and this is the lowest that a search found in this cell."]}}